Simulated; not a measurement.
{"series": "dissociative adsorption, as the crystal changes (reaction: SiH₂Cl₂(g) → SiHCl₂* + H*; face: (001)-2×1; cover of the other sites: none; site: the two atoms of one dimer; strain: strained by −3.0% in its plane)", "what_changes": "the crystal", "about": "These values are gathered from the members' own records, and the series may have further members that aren't given here. A pair of members is compared in the methods that have both. The methods disagree on it if two put it in opposite orders, each by more than any stated margin, and it's otherwise too close to tell if one is within that margin. Signs are counted likewise. A percentage is null where the mean size is within the margin. Agreement between methods doesn't show that they're right.", "quantities": [{"quantity": "the barrier from the lowest earlier minimum on the surface to the saddle, in eV", "methods_and_checks": ["Plane-wave PAW DFT on slabs in the DFT code, with no zero-point terms. A learned potential proposed the structures, r²SCAN+rVV10 converged them, and any other method is a single point on those. This sort of step missed our check against measurements. Against 3 measured activation energies of hydrides' and HCl's sticking on Si(001) and Ge(001), with zero-point terms added and the lowest of our mechanisms for each, r²SCAN+rVV10 was off by 0.33 eV on average (98% of their mean size), and too low in each. On the same structures the error was 0.26 eV (77%) in HSE06-D3(BJ), 0.21 eV (62%) in rev-vdW-DF2, 0.19 eV (57%) in RPBE. An apparent activation energy of sticking is only a rough measure of the saddle's energy from the gas. RPBE has no dispersion term, so can put a state that dispersion binds, as it does a large adsorbed molecule, far too high. The methods' agreement is therefore also counted without it."], "members": [{"member": "Ge, at the two atoms of one dimer (bare Ge and bare Ge)", "r²SCAN+rVV10": 0.58, "HSE06-D3(BJ)": 0.65, "rev-vdW-DF2": 0.66, "RPBE": 0.64}, {"member": "Si, at the two atoms of one dimer (bare Si and bare Si)", "note": "Its own record lists a doubt.", "r²SCAN+rVV10": 0.25, "HSE06-D3(BJ)": 0.3, "rev-vdW-DF2": 0.35, "RPBE": 0.25}], "agreement": {"margin": 0.03, "all methods but RPBE": {"on_each_member's_sign": {"agree": 2, "disagree": 0}, "on_each_pair's_order": {"agree": 1, "disagree": 0}}, "all methods": {"on_each_member's_sign": {"agree": 2, "disagree": 0}, "on_each_pair's_order": {"agree": 1, "disagree": 0}}, "HSE06-D3(BJ) against r²SCAN+rVV10": {"on_each_member's_sign": {"agree": 2, "disagree": 0}, "on_each_pair's_order": {"agree": 1, "disagree": 0}, "mean_difference": 0.06, "mean_absolute_difference_as_percent_of_the_mean_size": 14.5, "mean_absolute_difference_in_changes_between_members_as_percent_of_their_mean_size": 6.1}, "rev-vdW-DF2 against r²SCAN+rVV10": {"on_each_member's_sign": {"agree": 2, "disagree": 0}, "on_each_pair's_order": {"agree": 1, "disagree": 0}, "mean_difference": 0.09, "mean_absolute_difference_as_percent_of_the_mean_size": 21.7, "mean_absolute_difference_in_changes_between_members_as_percent_of_their_mean_size": 6.1}, "RPBE against r²SCAN+rVV10": {"on_each_member's_sign": {"agree": 2, "disagree": 0}, "on_each_pair's_order": {"agree": 1, "disagree": 0}, "mean_difference": 0.03, "mean_absolute_difference_as_percent_of_the_mean_size": 7.2, "mean_absolute_difference_in_changes_between_members_as_percent_of_their_mean_size": 18.2}}}, {"quantity": "the largest rise on the whole way from the reactants to the products, any desorption included, in eV", "methods_and_checks": ["Plane-wave PAW DFT on slabs in the DFT code, with no zero-point terms. A learned potential proposed the structures, r²SCAN+rVV10 converged them, and any other method is a single point on those. This sort of step missed our check against measurements. Against 3 measured activation energies of hydrides' and HCl's sticking on Si(001) and Ge(001), with zero-point terms added and the lowest of our mechanisms for each, r²SCAN+rVV10 was off by 0.33 eV on average (98% of their mean size), and too low in each. On the same structures the error was 0.26 eV (77%) in HSE06-D3(BJ), 0.21 eV (62%) in rev-vdW-DF2, 0.19 eV (57%) in RPBE. An apparent activation energy of sticking is only a rough measure of the saddle's energy from the gas. RPBE has no dispersion term, so can put a state that dispersion binds, as it does a large adsorbed molecule, far too high. The methods' agreement is therefore also counted without it."], "members": [{"member": "Ge, at the two atoms of one dimer (bare Ge and bare Ge)", "r²SCAN+rVV10": 0.58, "HSE06-D3(BJ)": 0.65, "rev-vdW-DF2": 0.66, "RPBE": 0.88}, {"member": "Si, at the two atoms of one dimer (bare Si and bare Si)", "note": "Its own record lists a doubt.", "r²SCAN+rVV10": 0.25, "HSE06-D3(BJ)": 0.3, "rev-vdW-DF2": 0.35, "RPBE": 0.44}], "agreement": {"margin": 0.03, "all methods but RPBE": {"on_each_member's_sign": {"agree": 2, "disagree": 0}, "on_each_pair's_order": {"agree": 1, "disagree": 0}}, "all methods": {"on_each_member's_sign": {"agree": 2, "disagree": 0}, "on_each_pair's_order": {"agree": 1, "disagree": 0}}, "HSE06-D3(BJ) against r²SCAN+rVV10": {"on_each_member's_sign": {"agree": 2, "disagree": 0}, "on_each_pair's_order": {"agree": 1, "disagree": 0}, "mean_difference": 0.06, "mean_absolute_difference_as_percent_of_the_mean_size": 14.5, "mean_absolute_difference_in_changes_between_members_as_percent_of_their_mean_size": 6.1}, "rev-vdW-DF2 against r²SCAN+rVV10": {"on_each_member's_sign": {"agree": 2, "disagree": 0}, "on_each_pair's_order": {"agree": 1, "disagree": 0}, "mean_difference": 0.09, "mean_absolute_difference_as_percent_of_the_mean_size": 21.7, "mean_absolute_difference_in_changes_between_members_as_percent_of_their_mean_size": 6.1}, "RPBE against r²SCAN+rVV10": {"on_each_member's_sign": {"agree": 2, "disagree": 0}, "on_each_pair's_order": {"agree": 1, "disagree": 0}, "mean_difference": 0.245, "mean_absolute_difference_as_percent_of_the_mean_size": 59.0, "mean_absolute_difference_in_changes_between_members_as_percent_of_their_mean_size": 33.3}}}, {"quantity": "the saddle's energy from the gas, in eV", "methods_and_checks": ["Plane-wave PAW DFT on slabs in the DFT code, with no zero-point terms. A learned potential proposed the structures, r²SCAN+rVV10 converged them, and any other method is a single point on those. This sort of step missed our check against measurements. Against 3 measured activation energies of hydrides' and HCl's sticking on Si(001) and Ge(001), with zero-point terms added and the lowest of our mechanisms for each, r²SCAN+rVV10 was off by 0.33 eV on average (98% of their mean size), and too low in each. On the same structures the error was 0.26 eV (77%) in HSE06-D3(BJ), 0.21 eV (62%) in rev-vdW-DF2, 0.19 eV (57%) in RPBE. An apparent activation energy of sticking is only a rough measure of the saddle's energy from the gas. RPBE has no dispersion term, so can put a state that dispersion binds, as it does a large adsorbed molecule, far too high. The methods' agreement is therefore also counted without it."], "members": [{"member": "Ge, at the two atoms of one dimer (bare Ge and bare Ge)", "r²SCAN+rVV10": 0.14, "HSE06-D3(BJ)": 0.06, "rev-vdW-DF2": 0.27, "RPBE": 0.88}, {"member": "Si, at the two atoms of one dimer (bare Si and bare Si)", "note": "Its own record lists a doubt.", "r²SCAN+rVV10": -0.21, "HSE06-D3(BJ)": -0.35, "rev-vdW-DF2": -0.12, "RPBE": 0.44}], "agreement": {"margin": 0.03, "all methods but RPBE": {"on_each_member's_sign": {"agree": 2, "disagree": 0}, "on_each_pair's_order": {"agree": 1, "disagree": 0}}, "all methods": {"on_each_member's_sign": {"agree": 1, "disagree": 1}, "on_each_pair's_order": {"agree": 1, "disagree": 0}}, "HSE06-D3(BJ) against r²SCAN+rVV10": {"on_each_member's_sign": {"agree": 2, "disagree": 0}, "on_each_pair's_order": {"agree": 1, "disagree": 0}, "mean_difference": -0.11, "mean_absolute_difference_as_percent_of_the_mean_size": 62.9, "mean_absolute_difference_in_changes_between_members_as_percent_of_their_mean_size": 17.1}, "rev-vdW-DF2 against r²SCAN+rVV10": {"on_each_member's_sign": {"agree": 2, "disagree": 0}, "on_each_pair's_order": {"agree": 1, "disagree": 0}, "mean_difference": 0.11, "mean_absolute_difference_as_percent_of_the_mean_size": 62.9, "mean_absolute_difference_in_changes_between_members_as_percent_of_their_mean_size": 11.4}, "RPBE against r²SCAN+rVV10": {"on_each_member's_sign": {"agree": 1, "disagree": 1}, "on_each_pair's_order": {"agree": 1, "disagree": 0}, "mean_difference": 0.695, "mean_absolute_difference_as_percent_of_the_mean_size": 397.1, "mean_absolute_difference_in_changes_between_members_as_percent_of_their_mean_size": 25.7}}}, {"quantity": "the adsorption energy, in eV", "methods_and_checks": ["Plane-wave PAW DFT on slabs in the DFT code, with no zero-point terms. A learned potential proposed the structures, r²SCAN+rVV10 converged them, and any other method is a single point on those. This sort of step missed our check against measurements. Against 3 measured activation energies of hydrides' and HCl's sticking on Si(001) and Ge(001), with zero-point terms added and the lowest of our mechanisms for each, r²SCAN+rVV10 was off by 0.33 eV on average (98% of their mean size), and too low in each. On the same structures the error was 0.26 eV (77%) in HSE06-D3(BJ), 0.21 eV (62%) in rev-vdW-DF2, 0.19 eV (57%) in RPBE. An apparent activation energy of sticking is only a rough measure of the saddle's energy from the gas. RPBE has no dispersion term, so can put a state that dispersion binds, as it does a large adsorbed molecule, far too high. The methods' agreement is therefore also counted without it."], "members": [{"member": "Ge, at the two atoms of one dimer (bare Ge and bare Ge)", "r²SCAN+rVV10": -0.43, "HSE06-D3(BJ)": -0.59, "rev-vdW-DF2": -0.38, "RPBE": 0.24}, {"member": "Si, at the two atoms of one dimer (bare Si and bare Si)", "note": "Its own record lists a doubt.", "r²SCAN+rVV10": -0.46, "HSE06-D3(BJ)": -0.65, "rev-vdW-DF2": -0.46, "RPBE": 0.18}], "agreement": {"margin": 0.03, "all methods but RPBE": {"on_each_member's_sign": {"agree": 2, "disagree": 0}, "on_each_pair's_order": {"agree": 0, "disagree": 0, "too_close_to_tell": 1}}, "all methods": {"on_each_member's_sign": {"agree": 0, "disagree": 2}, "on_each_pair's_order": {"agree": 0, "disagree": 0, "too_close_to_tell": 1}}, "HSE06-D3(BJ) against r²SCAN+rVV10": {"on_each_member's_sign": {"agree": 2, "disagree": 0}, "on_each_pair's_order": {"agree": 0, "disagree": 0, "too_close_to_tell": 1}, "mean_difference": -0.175, "mean_absolute_difference_as_percent_of_the_mean_size": 39.3, "mean_absolute_difference_in_changes_between_members_as_percent_of_their_mean_size": 100.0}, "rev-vdW-DF2 against r²SCAN+rVV10": {"on_each_member's_sign": {"agree": 2, "disagree": 0}, "on_each_pair's_order": {"agree": 0, "disagree": 0, "too_close_to_tell": 1}, "mean_difference": 0.025, "mean_absolute_difference_as_percent_of_the_mean_size": 5.6, "mean_absolute_difference_in_changes_between_members_as_percent_of_their_mean_size": 166.7}, "RPBE against r²SCAN+rVV10": {"on_each_member's_sign": {"agree": 0, "disagree": 2}, "on_each_pair's_order": {"agree": 0, "disagree": 0, "too_close_to_tell": 1}, "mean_difference": 0.655, "mean_absolute_difference_as_percent_of_the_mean_size": 147.2, "mean_absolute_difference_in_changes_between_members_as_percent_of_their_mean_size": 100.0}}}, {"quantity": "the reaction energy, in eV", "methods_and_checks": ["Plane-wave PAW DFT on slabs in the DFT code, with no zero-point terms. A learned potential proposed the structures, r²SCAN+rVV10 converged them, and any other method is a single point on those. This sort of step missed our check against measurements. Against 3 measured activation energies of hydrides' and HCl's sticking on Si(001) and Ge(001), with zero-point terms added and the lowest of our mechanisms for each, r²SCAN+rVV10 was off by 0.33 eV on average (98% of their mean size), and too low in each. On the same structures the error was 0.26 eV (77%) in HSE06-D3(BJ), 0.21 eV (62%) in rev-vdW-DF2, 0.19 eV (57%) in RPBE. An apparent activation energy of sticking is only a rough measure of the saddle's energy from the gas. RPBE has no dispersion term, so can put a state that dispersion binds, as it does a large adsorbed molecule, far too high. The methods' agreement is therefore also counted without it."], "members": [{"member": "Ge, at the two atoms of one dimer (bare Ge and bare Ge)", "r²SCAN+rVV10": -1.75, "HSE06-D3(BJ)": -1.91, "rev-vdW-DF2": -1.37, "RPBE": -0.7}, {"member": "Si, at the two atoms of one dimer (bare Si and bare Si)", "note": "Its own record lists a doubt. In RPBE another of its products lies lower.", "r²SCAN+rVV10": -2.42, "HSE06-D3(BJ)": -2.59, "rev-vdW-DF2": -2.22, "RPBE": -1.49}], "agreement": {"margin": 0.03, "all methods but RPBE": {"on_each_member's_sign": {"agree": 2, "disagree": 0}, "on_each_pair's_order": {"agree": 1, "disagree": 0}}, "all methods": {"on_each_member's_sign": {"agree": 2, "disagree": 0}, "on_each_pair's_order": {"agree": 1, "disagree": 0}}, "HSE06-D3(BJ) against r²SCAN+rVV10": {"on_each_member's_sign": {"agree": 2, "disagree": 0}, "on_each_pair's_order": {"agree": 1, "disagree": 0}, "mean_difference": -0.165, "mean_absolute_difference_as_percent_of_the_mean_size": 7.9, "mean_absolute_difference_in_changes_between_members_as_percent_of_their_mean_size": 1.5}, "rev-vdW-DF2 against r²SCAN+rVV10": {"on_each_member's_sign": {"agree": 2, "disagree": 0}, "on_each_pair's_order": {"agree": 1, "disagree": 0}, "mean_difference": 0.29, "mean_absolute_difference_as_percent_of_the_mean_size": 13.9, "mean_absolute_difference_in_changes_between_members_as_percent_of_their_mean_size": 26.9}, "RPBE against r²SCAN+rVV10": {"on_each_member's_sign": {"agree": 2, "disagree": 0}, "on_each_pair's_order": {"agree": 1, "disagree": 0}, "mean_difference": 0.99, "mean_absolute_difference_as_percent_of_the_mean_size": 47.5, "mean_absolute_difference_in_changes_between_members_as_percent_of_their_mean_size": 17.9}}}]}